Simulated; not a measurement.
{"formula": "Gd3AuO6", "space_group": "P-1", "property": "effective masses", "method": {"name": "r²SCAN without spin–orbit coupling or phonons, as the bare bands' conductivity masses, averaged over each edge's carriers at 300 K", "program": "The DFT code and BoltzTraP2 26.3.1", "known_error": "We have no test on magnets, whose masses depend strongly on the functional."}, "notes": ["A carrier's mass is the harmonic mean over directions.", "The distance to the next band is the least at one k-point, among the states within 0.1 eV of the edge.", "The moments are held in their order, which a real crystal may have lost at 300 K. Another order, even of nearly the same energy, can halve or double a heavy mass.", "The remaining notes are on the crystal's structure and ground state.", "The gap in r²SCAN is typically 20 to 30% too narrow, by our tests.", "r²SCAN can choose the wrong magnetic order, or give one to a crystal that really has none."], "values": {"electron_mass_mₑ": 2.2, "electron_masses_by_direction_mₑ": {"at 6° from b": 1.0, "at 7° from a": 3.0, "at 5° from the normal to the ab plane": 18}, "electron_density_of_states_mass_mₑ": 3.1, "effective_density_of_conduction_states_at_300_K_per_cm3": 1.4e+20, "distance_to_the_next_conduction_band_of_its_spin_eV": 0.28, "hole_mass_mₑ": 2.5, "hole_masses_by_direction_mₑ": {"at 3° from the normal to the ab plane": 1.8, "along b": 2.2, "at 3° from a": 5.8}, "hole_density_of_states_mass_mₑ": 3.3, "effective_density_of_valence_states_at_300_K_per_cm3": 1.5e+20, "distance_to_the_next_valence_band_of_its_spin_eV": 0.01}, "structure": {"cell": {"a": 3.665, "b": 5.588, "c": 7.062, "alpha": 90.45, "beta": 102.84, "gamma": 91.15}, "sites": [["Gd", "1a", 0, 0, 0], ["Gd", "2i", 0.3898, 0.4708, 0.7346], ["Au", "1b", 0, 0, 0.5], ["O", "2i", 0.1277, 0.7955, 0.2918], ["O", "2i", 0.1587, 0.3059, 0.3876], ["O", "2i", 0.4811, 0.7438, 0.9759]], "relaxed_in": "r²SCAN", "starting_structure": "a measured one from the Crystallography Open Database"}, "ground_state": {"method": "r²SCAN", "program": "dft", "energy_above_hull_meV_per_atom": 0, "magnetic_order": "antiferromagnetic"}, "notes_on_the_results": {"notes": ["The magnetic cell is twice as large as the crystal's primitive cell. That folds the bands, so the next band can be the same one, brought from another wavevector."]}, "run_times": {"this_property": ["r²SCAN single point with band energies, 5 runs (20 atoms, 150 k-points, spin-polarised): from 30 s (bands at 100 k-points) to 89 s (bands at 320 k-points) on 16 vCPUs (AMD EPYC), summing to 5.5 min.", "BoltzTraP2, band interpolation and Boltzmann transport (20 atoms, 16 bands, 629 irreducible k-points): 10 s on 4 vCPUs (AMD EPYC).", "Together these used 89 vCPU-minutes."]}}